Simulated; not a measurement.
{"formula": "Cs2GeI2Br4", "space_group": "I4/mmm", "property": "spin–orbit splittings at the band edges", "method": {"name": "r²SCAN with spin–orbit coupling", "program": "dft", "known_error": "In our tests on 11 semiconductors with no atom heavier than tellurium, r²SCAN's split-off energies were typically 5% under the measured ones (in Carrier and Wei, arXiv:cond-mat/0403409), while its gaps are usually too narrow, and its spin splittings have had only one test against measurement (Sakano et al., arXiv:1205.3005)."}, "notes": ["The bands, and so the gap, were made self-consistent with spin–orbit coupling, with no atom moved.", "The crystal has an inversion, which with time reversal keeps every level twofold, so no band's spins are split.", "The remaining notes are on the crystal's structure and ground state.", "The ground state's two gaps alone don't show whether spin–orbit coupling has inverted the bands.", "With spin–orbit coupling a gap in r²SCAN+rVV10 is usually too narrow, unless the bands are inverted, so it needn't be nearer the real one than the gap without."], "caution": "Some of these results are doubtful; see the notes after them.", "structure": {"cell": {"a": 7.902, "c": 10.407}, "sites": [["Cs", "4d", 0, 0.5, 0.25], ["Ge", "2a", 0, 0, 0], ["I", "4e", 0, 0, 0.2618], ["Br", "8h", 0.2253, 0.2253, 0]], "relaxed_in": "r²SCAN+rVV10", "starting_structure": "a calculated one from the Alexandria database"}, "values": {"r²SCAN_gap_without_the_coupling_eV": 0.33, "r²SCAN_gap_with_the_coupling_eV": 0.19, "valence_top_at": "Γ", "conduction_bottom_at": "Γ", "valence_spin_splitting_meV": 0, "valence_spin_splitting_coefficient_α_eV_Å": 0, "conduction_spin_splitting_meV": 0, "conduction_spin_splitting_coefficient_α_eV_Å": 0}, "ground_state": {"method": "r²SCAN+rVV10", "program": "dft", "energy_above_hull_meV_per_atom": 19, "magnetic_order": "none"}, "notes_on_the_results": {"notes": ["In so narrow a gap the coupling may have inverted the bands, which this calculation doesn't check.", "Without the coupling, neither edge is a threefold level that lies clear of the other bands, so no split-off energy is given.", "The remaining notes are on the crystal's structure and ground state.", "In r²SCAN+rVV10, a gap as narrow as this crystal's is often half the real one, or less."]}, "run_times": {"this_property": ["r²SCAN single point, 2 runs (9 atoms): 4 s (3×3×3 k-mesh) and 7 s (5×5×5 k-mesh) on 4 vCPUs (AMD EPYC).", "r²SCAN single point with band energies, 2 runs (9 atoms, 75 k-points): 5 s (bands at 3 k-points) and 25 s (bands at 59 k-points) on 4 vCPUs.", "r²SCAN+SOC single point with band energies (9 atoms, 75 k-points, with a search for the band edges over many further k-points): 16 s on 16 vCPUs (Intel Xeon).", "Together these used 7.0 vCPU-minutes."]}}